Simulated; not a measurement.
{"formula": "SrTi4O8", "space_group": "C2/m", "property": "band gap", "method": {"name": "HSE06, without phonons or spin–orbit coupling", "program": "dft", "known_error": "In our tests on seven magnetic oxides of Ti or V, HSE06's gap was 0.9 to 2.2 eV wider than the measured one."}, "notes": ["Whether the gap is direct is judged in the zone of the magnetic cell, which is twice as large as the crystal's primitive cell and folds its bands.", "HSE06 can hold up moments and open a false gap in a compound that is really a metal, as many with one d electron or a mixed valence are.", "The remaining notes are on the crystal's structure and ground state.", "r²SCAN+U can choose the wrong magnetic order, or give one to a crystal that really has none.", "A U can give moments to a compound with one d electron that really has none, as it does the metal SrVO₃, and VO₂, whose ions really pair.", "With a U, an order of the d orbitals can distort a crystal far more than it really does."], "caution": "The crystal's structure or ground state is in some doubt; see the notes after the results.", "values": {"band_gap_eV": 1.34, "gap_type": "indirect", "least_direct_gap_eV": 1.62, "sizes_of_the_largest_moments_within_atomic_spheres_μB": {"Ti": 0.67}}, "structure": {"cell": {"a": 10.42, "b": 5.98, "c": 6.841, "beta": 119.35}, "sites": [["Sr", "2a", 0, 0, 0], ["Ti", "2c", 0, 0, 0.5], ["Ti", "2d", 0, 0.5, 0.5], ["Ti", "4f", 0.25, 0.25, 0.5], ["O", "4i", 0.2201, 0, 0.6626], ["O", "4i", 0.2681, 0, 0.3236], ["O", "8j", 0.0346, 0.2509, 0.3248]], "relaxed_in": "r²SCAN+U (U = 1.4 eV on Ti)", "starting_structure": "a calculated one from the Alexandria database"}, "ground_state": {"method": "r²SCAN+U", "program": "dft", "energy_above_hull_meV_per_atom": 89, "band_gap_eV": 0.69, "magnetic_order": "antiferromagnetic", "kind_of_order_is_decided_in_this_method": false}, "notes_on_the_results": {"notes": ["The remaining notes are on the crystal's structure and ground state.", "The crystal's relaxation began in space group R-3m with 13 atoms in the primitive cell, and didn't keep that symmetry.", "The magnetic order is undecided, since the states that were compared may fill their orbitals differently.", "Against the structure on which the magnetic orders were first compared, the lowest one's relaxation strains the crystal by up to 1.6% and shifts atoms by up to 0.10 Å."]}, "run_times": {"this_property": ["HSE06 single point with band energies (26 atoms, 18 k-points, bands at 8 k-points, spin-polarised): 83 s on 16 vCPUs (AMD EPYC)."]}}